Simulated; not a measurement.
{"title": "On CoCl₂(10-14), one Co atom takes 2 CH₃ in exchange for the surface's halide", "sort": "ligand exchange", "process": "A model of a step in thermal atomic layer etching. Materials and reagents are varied systematically, so this pair needn't be a known or workable etch.", "surface": "CoCl₂(10-14). The reacting atom is one of the top Co atoms, chosen for its low coordination. It starts with 5 Cl as neighbours, of which no Cl is terminal.", "notation": "Each energy is that of its equation's right side less the left, so it's negative where energy is released. What isn't in square brackets is a gas.", "series": [{"series": "On chlorides, heavier halides and chlorinated surfaces, a metal atom takes 2 CH₃ in exchange for the surface's halide", "what_changes": "the surface", "here": "CoCl₂(10-14)"}, {"series": "On the (10-14) face of a dichloride of the CdCl₂ type, a metal atom takes 2 CH₃ in exchange for the surface's halide", "what_changes": "the compound", "here": "CoCl₂"}, {"series": "On CoCl₂(10-14), one Co atom takes 2 of an anionic ligand in exchange for the surface's halide", "what_changes": "the ligand", "here": "CH₃"}, {"series": "On CoCl₂(10-14), one Co atom takes one CH₃ after another", "what_changes": "their number", "here": 2}, {"series": "On chlorides, heavier halides and chlorinated surfaces, a metal atom takes as many CH₃ as its valence", "what_changes": "the surface", "here": "CoCl₂(10-14)"}], "method": {"slab": "The slab was cut from the crystal, at r²SCAN+rVV10's lattice, as a stoichiometric and nonpolar one whose ending the learned potential PET-MAD chose. Both its sides were relaxed in r²SCAN+rVV10 before its lowest atoms were held. Its ions start in high spin, all parallel. The searches for lower electronic states keep that order, and no Hubbard U is used. For this record DFT relaxed all but the 18 held atoms of the slab's 72 (Co₂₄Cl₄₈), in a periodic cell of 12.70 by 12.70 Å at 67° (1.49 nm²) that is 27.5 Å high.", "dft": "Plane-wave PAW DFT in our DFT code, with a cutoff of 570 eV (around which the plane waves fade out), the Γ point alone, Gaussian smearing of 0.02 eV and a dipole correction. Each gas is one molecule in a box, at the same cutoff. Structures were converged on r²SCAN+rVV10's own forces, to 0.03 eV/Å unless a doubt says otherwise, by our optimiser, in which a learned potential only chooses the next point. Each energy is then a single point with a search for lower electronic states, magnetic ones included. The values in HSE06-D3(BJ), rev-vdW-DF2, RPBE and ωB97M-V are such single points on r²SCAN+rVV10's structures, and not those methods' own minima or saddles. RPBE has no dispersion term, so can put a state that dispersion binds, as it does a large adsorbed molecule, far too high.", "search": "Each changed surface was searched with the potential PET-MAD-S 1.6, learned from r²SCAN without spin, with D3(BJ) added, in 288 to 576 relaxations from random starts, short hot dynamics, ligands placed anew and hops of anions. That potential was shown Mg in place of Co, and Zn for the reacting atom, and in a second search Co itself there, for low spin. The lowest forms were then annealed and ranked again by a second learned potential, for further starts. Only forms in which every ligand is whole and bonded to the reacting atom, and no other metal atom has moved by over 1.6 Å, were counted. Those counts include a deeper search, from new starts and with more moves of anions, for the surface with 2 CH₃ on its Co atom and 2 Cl fewer and the surface without its Co atom and 2 Cl. The vacancy was also searched without the limit on moves, which gained 0.1 eV at most. Molecules' shapes and spins were searched with the learned potential OrbMol-v2. DFT relaxed the lowest one or few of each, and its own lowest is given. A lower form may exist.", "crystal": "The bulk crystal is CoCl₂ in the space group R-3m, relaxed in r²SCAN+rVV10, with a 7×7×7 mesh of k-points. It starts as a ferromagnet, and its largest moment in μB ends at 2.7 in HSE06-D3(BJ), 2.5 in RPBE, 2.5 in rev-vdW-DF2, 2.6 in r²SCAN+rVV10 and 2.7 in ωB97M-V."}, "known_errors": ["This sort missed our check against the temperatures at which chlorosilanes and TiCl₄ begin to etch fluoride powders, which tests only an order. Over 17 cases, the energy of an atom's whole removal from one flat face in r²SCAN+rVV10 put 28 of 38 like pairs (74%) in the measured order, where the mark was 75% and chance gives 50%. Those cases rest on seven slabs, and no other ligand or sort of surface was tested.", "A search with twice the effort and another seed led DFT to a form of one of the changed surfaces over 0.1 eV lower in 11 of 46 repeated cases (by up to 1.33 eV). Those repeats were made without any deeper search. On halides, slabs with 1.5 to 2.1 times the atoms changed 12 cases' energies by 0.076 eV on average (2.1% of their mean size), and by at most 0.22. VASP, on the same structures and where it found the same total moments, changed 26 cases' energies by 0.035 eV on average (1.3% of their mean size), and by at most 0.18. A finer k-mesh changed 24 cases' energies by 0.007 eV on average (0.2% of their mean size), and by at most 0.08.", "With two or more ligands on the atom, one search alone can miss a far lower form. ", "Molecules and crystals passed our check of the changes between like cases, against measured or tabulated enthalpies, which include the vibrations that these energies lack. r²SCAN+rVV10's mean errors, with their shares of the enthalpies' mean size, were 0.17 eV (5%) for 19 sublimations of halides, 0.10 eV (9%) for 13 gaseous dimers and adducts, 0.31 eV (33%) for 9 gas reactions that each exchange two to four F for Cl (half of it from InF₃ alone) and 0.33 eV (35%) for 4 reactions that form gaseous acetylacetonates. In the first two groups its values mostly lie above the enthalpies. On r²SCAN+rVV10's structures the four shares were 4, 8, 50 and 52% in HSE06-D3(BJ); 11, 10, 39 and 46% in rev-vdW-DF2; 43, 42, 41 and 53% in RPBE; 4, 5, 35 and 24% in ωB97M-V.", "Energies are electronic ones, extrapolated to no smearing, with no zero-point, thermal or entropy terms and no spin–orbit coupling. They hold for this slab and coverage, and the slab's size wasn't varied for this case.", "These are differences between minima. No barrier was calculated, nor any decomposition of the ligands, and each gas is the one written molecule, though some would condense or form larger ones."], "doubts": ["Some of these results are doubtful; see the notes after them."], "values": [{"quantity": "energy to take up the last ligand from its acid", "definition": "[the surface with 1 CH₃ on its Co atom and 1 Cl fewer] + CH₄ → [the surface with 2 CH₃ on its Co atom and 2 Cl fewer] + HCl", "eV": {"r²SCAN+rVV10": 1.99, "HSE06-D3(BJ)": 3.04, "rev-vdW-DF2": 0.89, "RPBE": 1.01}, "agreement": "The 3 methods with dispersion agree on the sign, and span 2.15 eV, or 108% of r²SCAN+rVV10's value. RPBE, without dispersion, has the same sign as r²SCAN+rVV10."}, {"quantity": "energy for the atom to leave with its ligands", "definition": "[the surface with 2 CH₃ on its Co atom and 2 Cl fewer] → [the surface without its Co atom and 2 Cl] + Co(CH₃)₂", "eV": {"r²SCAN+rVV10": 2.32, "HSE06-D3(BJ)": 1.42, "rev-vdW-DF2": 2.74, "RPBE": 1.39}, "agreement": "The 3 methods with dispersion agree on the sign, and span 1.32 eV, or 57% of r²SCAN+rVV10's value. RPBE, without dispersion, has the same sign as r²SCAN+rVV10."}, {"quantity": "energy for the atom to leave as its plain halide", "definition": "[the starting surface] → [the surface without its Co atom and 2 Cl] + CoCl₂", "eV": {"r²SCAN+rVV10": 2.85, "HSE06-D3(BJ)": 3.03, "rev-vdW-DF2": 2.12, "RPBE": 0.88, "ωB97M-V": 3.11}, "agreement": "The 4 methods with dispersion agree on the sign, and span 0.99 eV, or 35% of r²SCAN+rVV10's value. RPBE, without dispersion, has the same sign as r²SCAN+rVV10."}, {"quantity": "energy of the whole removal from this site", "definition": "[the starting surface] + 2 CH₄ → [the surface without its Co atom and 2 Cl] + Co(CH₃)₂ + 2 HCl", "eV": {"r²SCAN+rVV10": 6.85, "HSE06-D3(BJ)": 7.02, "rev-vdW-DF2": 5.97, "RPBE": 4.7, "ωB97M-V": 7.1}, "agreement": "The 4 methods with dispersion agree on the sign, and span 1.13 eV, or 16% of r²SCAN+rVV10's value. RPBE, without dispersion, has the same sign as r²SCAN+rVV10."}, {"quantity": "energy of the whole removal from the bulk crystal", "definition": "[one Co atom's share of the bulk crystal] + 2 CH₄ → Co(CH₃)₂ + 2 HCl", "eV": {"r²SCAN+rVV10": 6.31, "HSE06-D3(BJ)": 6.35, "rev-vdW-DF2": 5.74, "RPBE": 4.6, "ωB97M-V": 6.37}, "agreement": "The 4 methods with dispersion agree on the sign, and span 0.63 eV, or 10% of r²SCAN+rVV10's value. RPBE, without dispersion, has the same sign as r²SCAN+rVV10."}], "notes": ["For the surface with 1 CH₃ on its Co atom and 1 Cl fewer, a form whose total moment is 2 μB smaller lies only 0.13 eV higher in r²SCAN+rVV10. The other methods didn't calculate it.", "HSE06-D3(BJ)'s values are less sure, since the program warned of the starting surface, the surface with 1 CH₃ on its Co atom and 1 Cl fewer, the surface with 2 CH₃ on its Co atom and 2 Cl fewer and the surface without its Co atom and 2 Cl (dispersion reference change).", "D3's coefficients for Co switch near these structures, by a step of about 0.05 eV for each such atom, so HSE06-D3(BJ)'s values, and any that build on them, are less sure."], "states": {"about": "All of these are r²SCAN+rVV10's, unless a key names another method. An atom's number is its place in the cell, and a bonded neighbour is any atom within about 1.3 times the sum of the covalent radii. Atoms' moments are Hirshfeld's. A slab's gap and edges are those of the whole thin slab at its k-points, surface states and underside included, so they aren't the material's own. Where a molecule has no bound empty level, its LUMO is a state of its box. The dipole is the whole cell's, and is positive where its positive end is on top. Numbers differ from state to state. Positions are those of the reacting atom, its ligands and their bonded neighbours, or of the atoms around a vacancy, with the vacuum along +z.", "each": [{"state": "the starting surface", "formula": "Co₂₄Cl₄₈", "bonded_neighbours_Å": {"Co15": "Cl63 2.32, Cl62 2.32, Cl44 2.35, Cl60 2.49, Cl45 2.49"}, "bonds_that_tie_it_to_the_surface_Å": {"Co15": [2.32, 2.32, 2.35, 2.49, 2.49]}, "bader_charges_e": {"Co15": 1.21}, "moments_muB": {"cell": 72.0, "Co15": 2.64, "sizes on the other Co": "2.62 to 2.64"}, "gap_eV": {"r²SCAN+rVV10": 1.56, "HSE06-D3(BJ)": 3.9}, "band_edges_from_the_vacuum_eV": {"r²SCAN+rVV10": {"highest_filled": -6.66, "lowest_empty": -5.1}, "HSE06-D3(BJ)": {"highest_filled": -7.62, "lowest_empty": -3.72}}, "dipole_e_Å": 0.01, "positions_Å": "Co15 14.56 9.95 13.64; Cl44 14.70 9.74 11.30; Cl45 14.06 7.51 13.74; Cl60 17.00 9.46 13.74; Cl62 15.25 12.11 14.14; Cl63 12.31 10.15 14.15"}, {"state": "the surface with 1 CH₃ on its Co atom and 1 Cl fewer", "formula": "Co₂₄CH₃Cl₄₇", "other_starts_relaxed_by_dft_lie_higher_by_eV": [0.0, 0.0, 0.13, 0.34, 0.35, 0.41], "bonded_neighbours_Å": {"Co15": "C72 2.14, Cl62 2.34, Cl44 2.36, Cl45 2.40"}, "bonds_that_tie_it_to_the_surface_Å": {"Co15": [2.34, 2.36, 2.4]}, "ligands'_bonds_to_metal_atoms_Å": ["CH₃: C72–Co15 2.14, C72–Co17 2.14"], "rise_from_its_starting_place_Å": 0.02, "bader_charges_e": {"Co15": 1.17, "C72": -0.54, "sum over the ligands": -0.44}, "moments_muB": {"cell": 72.0, "Co15": 2.64, "sizes on the other Co": "2.62 to 2.64"}, "gap_eV": {"r²SCAN+rVV10": 1.25, "HSE06-D3(BJ)": 3.33}, "dipole_e_Å": 0.08}, {"state": "the surface with 2 CH₃ on its Co atom and 2 Cl fewer", "formula": "Co₂₄C₂H₆Cl₄₆", "other_starts_relaxed_by_dft_lie_higher_by_eV": [0.04, 0.11, 0.15, 0.41, 0.6, 0.63], "bonded_neighbours_Å": {"Co15": "C75 1.92, C71 1.96, Cl45 2.42, Cl44 2.44, Cl60 2.56"}, "bonds_that_tie_it_to_the_surface_Å": {"Co15": [2.42, 2.44, 2.56]}, "ligands'_bonds_to_metal_atoms_Å": ["CH₃: C71–Co15 1.96", "CH₃: C75–Co15 1.92"], "rise_from_its_starting_place_Å": 0.19, "bader_charges_e": {"Co15": 1.0, "C71": -0.21, "C75": -0.22, "sum over the ligands": -0.32}, "moments_muB": {"cell": 70.0, "Co15": 2.0, "sizes on the other Co": "2.39 to 2.64"}, "gap_eV": {"r²SCAN+rVV10": 0.13, "HSE06-D3(BJ)": 1.09}, "band_edges_from_the_vacuum_eV": {"r²SCAN+rVV10": {"highest_filled": -5.15, "lowest_empty": -5.02}, "HSE06-D3(BJ)": {"highest_filled": -4.9, "lowest_empty": -3.81}}, "dipole_e_Å": 0.25, "positions_Å": "Co15 14.47 9.99 13.83; Cl44 14.73 9.75 11.42; Cl45 13.86 7.65 13.81; Cl60 17.01 9.65 13.89; C71 14.74 11.92 13.88; H72 13.82 12.49 14.04; H73 15.47 12.20 14.64; H74 15.13 12.11 12.87; C75 13.70 10.30 15.56; H76 13.93 11.20 16.11; H77 12.62 10.23 15.37; H78 14.05 9.41 16.10"}, {"state": "CH₄", "formula": "CH₄", "bonded_neighbours_Å": {"H1": "C2 1.09"}, "bader_charges_e": {"H1": -0.01, "C2": 0.02}}, {"state": "HCl", "formula": "HCl", "bonded_neighbours_Å": {"H1": "Cl2 1.28"}, "bader_charges_e": {"H1": 0.29, "Cl2": -0.29}}, {"state": "the surface without its Co atom and 2 Cl", "formula": "Co₂₃Cl₄₆", "other_starts_relaxed_by_dft_lie_higher_by_eV": [0.93], "bonded_neighbours_Å": {"Cl43": "Co7 2.34, Co23 2.34", "Cl59": "Co10 2.22, Co23 2.44", "Cl60": "Co16 2.22, Co7 2.44", "Co23": "Cl43 2.34, Cl53 2.43, Cl59 2.44, Cl56 2.50, Cl50 2.50, Cl48 2.52", "Co7": "Cl43 2.34, Cl53 2.43, Cl60 2.44, Cl45 2.50, Cl32 2.51, Cl30 2.52", "Co10": "Cl59 2.22, Cl58 2.27, Cl57 2.29, Cl56 2.29", "Co16": "Cl60 2.22, Cl61 2.27, Cl47 2.29, Cl45 2.29"}, "moments_muB": {"cell": 69.0, "sizes on the other Co": "2.60 to 2.64"}, "gap_eV": {"r²SCAN+rVV10": 1.39, "HSE06-D3(BJ)": 3.7}, "dipole_e_Å": 0.09, "positions_Å": "Co7 14.15 7.48 11.44; Co10 18.08 11.65 13.58; Co16 11.62 7.37 13.58; Co23 16.99 9.37 11.44; Cl43 14.69 9.75 11.33; Cl59 17.01 9.72 13.85; Cl60 13.81 7.60 13.85"}, {"state": "Co(CH₃)₂", "formula": "CoC₂H₆", "other_starts_relaxed_by_dft_lie_higher_by_eV": [0.32], "bonded_neighbours_Å": {"Co1": "C2 1.95, C6 1.95"}, "bader_charges_e": {"Co1": 0.75, "C2": -0.38, "C6": -0.38}, "moments_muB": {"molecule": 3.0, "Co1": 2.64, "C2": 0.13, "C6": 0.13}, "homo_lumo_gap_eV": {"r²SCAN+rVV10": 1.98, "HSE06-D3(BJ)": 3.53}, "positions_Å": "Co1 8.54 7.53 8.53; C2 6.86 7.39 7.54; H3 6.76 6.37 7.17; H4 6.04 7.62 8.22; H5 6.85 8.09 6.70; C6 10.19 8.55 8.46; H7 10.31 9.09 9.41; H8 11.03 7.86 8.33; H9 10.18 9.27 7.64"}, {"state": "CoCl₂", "formula": "CoCl₂", "bonded_neighbours_Å": {"Co1": "Cl2 2.06, Cl3 2.06"}, "bader_charges_e": {"Co1": 1.06, "Cl3": -0.53}, "moments_muB": {"molecule": 3.0, "Co1": 2.58, "Cl2": 0.21, "Cl3": 0.21}}]}, "notes_on_the_results": {"doubts": ["In the surface with 2 CH₃ on its Co atom and 2 Cl fewer the gap has closed, or nearly, so electrons have probably moved in a way that this functional and cell describe poorly."]}, "run_times": ["r²SCAN+rVV10 relaxation in our DFT code, with the learned potential PET-MAD choosing the steps, 19 runs (69 to 78 atoms): 333 to 1,881 s each on 16 vCPUs (AMD EPYC).", "r²SCAN+rVV10 single point in our DFT code, with a search for lower electronic states, 19 runs (69 to 78 atoms): 234 to 975 s each on 16 vCPUs (AMD EPYC).", "search for low forms with the learned potential PET-MAD and D3(BJ), 9 runs (69 to 78 atoms): 618 to 1,533 s each on 16 vCPUs (AMD EPYC).", "search for low forms with the learned potential PET-MAD and D3(BJ) (72 atoms): 906 s on 32 vCPUs (Intel Xeon).", "rev-vdW-DF2 single point in our DFT code, with a search for lower electronic states, 5 runs (69 to 78 atoms): 100 to 219 s each on 16 vCPUs (AMD EPYC).", "RPBE single point in our DFT code, with a search for lower electronic states, 5 runs (69 to 78 atoms): 73 to 165 s each on 16 vCPUs (AMD EPYC).", "HSE06-D3(BJ) single point in our DFT code, with a search for lower electronic states, 2 runs (69 to 72 atoms): 38 to 58 s each on one H100.", "ωB97M-V single point in our DFT code, with a search for lower electronic states, 4 runs (69 to 75 atoms): 108 to 126 s each on one H200.", "anneals by molecular dynamics, and relaxations with a learned potential, and not DFT, 4 runs (69 to 78 atoms): 60 to 108 s each on one shared H100.", "HSE06-D3(BJ) single point in our DFT code, with a search for lower electronic states, 3 runs (69 to 78 atoms): 52 to 56 s each on one H200.", "search for a molecule's low forms with the learned potential OrbMol-v2, 4 runs (2 to 9 atoms): 9 to 17 s each on 8 vCPUs (AMD EPYC, Intel Xeon).", "r²SCAN+rVV10 relaxation of a molecule in our DFT code, with the learned potential OrbMol-v2 choosing the steps, 5 runs (2 to 9 atoms): 12 to 272 s each on 16 vCPUs (AMD EPYC).", "r²SCAN+rVV10 single point of a molecule in our DFT code, with a search for lower electronic states, 5 runs (2 to 9 atoms): 34 to 156 s each on 8 vCPUs (AMD EPYC).", "rev-vdW-DF2 single point of a molecule in our DFT code, with a search for lower electronic states, 4 runs (2 to 9 atoms): 21 to 61 s each on 8 vCPUs (AMD EPYC).", "RPBE single point of a molecule in our DFT code, with a search for lower electronic states, 4 runs (2 to 9 atoms): 9 to 41 s each on 8 vCPUs (AMD EPYC).", "HSE06-D3(BJ) single point of a molecule in our DFT code, with a search for lower electronic states, 2 runs (2 to 5 atoms): 17 to 21 s each on 8 vCPUs (AMD EPYC).", "ωB97M-V single point of a molecule in our DFT code, with a search for lower electronic states, 2 runs (2 to 5 atoms): 60 to 72 s each on 8 vCPUs (AMD EPYC).", "HSE06-D3(BJ) single point of a molecule in our DFT code, with a search for lower electronic states (9 atoms): 18 s on one H100.", "ωB97M-V single point of a molecule in our DFT code, with a search for lower electronic states (9 atoms): 38 s on one H100.", "HSE06-D3(BJ) single point of a molecule in our DFT code, with a search for lower electronic states (3 atoms): 17 s on one H200.", "ωB97M-V single point of a molecule in our DFT code, with a search for lower electronic states (3 atoms): 27 s on one H200.", "r²SCAN+rVV10 single point of the bulk crystal in our DFT code, with a search for lower electronic states (3 atoms): 8 s on 16 vCPUs (AMD EPYC).", "rev-vdW-DF2 single point of the bulk crystal in our DFT code, with a search for lower electronic states (3 atoms): 6 s on 16 vCPUs (AMD EPYC).", "RPBE single point of the bulk crystal in our DFT code, with a search for lower electronic states (3 atoms): 6 s on 16 vCPUs (AMD EPYC).", "HSE06-D3(BJ) single point of the bulk crystal in our DFT code, with a search for lower electronic states (3 atoms): 100 s on 16 vCPUs (AMD EPYC).", "ωB97M-V single point of the bulk crystal in our DFT code, with a search for lower electronic states (3 atoms): 30 s on one H200."]}